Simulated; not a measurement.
{"formula": "BaCa3Ni", "space_group": "Pm-3m", "property": "Bader charges", "method": {"name": "r²SCAN, with Bader's analysis of the density", "program": "our DFT code", "known_error": "In our tests on over 100 crystals, our DFT code's and VASP's mean charges of an element differed by 0.01 e in the median, and by about 0.3 e at most, in perchlorates, where our DFT code's match a calculation with all the electrons."}, "notes": ["A Bader charge is not an oxidation state: in a salt it's usually smaller, and in an alloy it also counts how the atoms share the space.", "Our own script averages the atoms' charges, and gives any maximum of the density on a bond between two like atoms of a non-metal or metalloid to those atoms.", "Electrons between the atoms, as in an electride, count as an atom's unless the density has a maximum there.", "The remaining notes are on the crystal's structure and ground state.", "r²SCAN can give a metal moments that are too large, or that the real one lacks, and can choose the wrong order."], "structure": {"cell": {"a": 5.72}, "sites": [["Ba", "1a", 0, 0, 0], ["Ca", "3c", 0, 0.5, 0.5], ["Ni", "1b", 0.5, 0.5, 0.5]], "relaxed_in": "r²SCAN", "starting_structure": "a calculated one from the Alexandria database"}, "values": {"mean_charges_e": {"Ba": 0.63, "Ca": 1.02, "Ni": -3.69}, "mean_basin_volumes_Å3": {"Ba": 44.4, "Ca": 23.1, "Ni": 73.5}}, "ground_state": {"method": "r²SCAN", "program": "our DFT code", "energy_above_hull_meV_per_atom": 40, "magnetic_order": "ferromagnetic"}, "run_times": {"this_property": ["Our DFT code, r²SCAN single point with Bader charges, 2 runs (5 atoms, 500 k-points, spin-polarised): 27 to 37 s each on 4 vCPUs (AMD EPYC)."]}}